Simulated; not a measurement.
{"formula": "UFe3B2", "space_group": "P6/mmm", "property": "orbital make-up of the electronic states", "method": {"name": "r²SCAN, with Löwdin's projections of the states", "program": "our DFT code", "known_error": "In our tests on 61 crystals, our DFT code and VASP agreed within 0.05 eV on a centre and 1 point on a share nine times in ten, but another choice of orbitals often changes a share by 10 to 60% of itself, and typically moves a centre by 0.1 eV, or by 0.3 for an early metal's d and 0.7 for a metal's p."}, "notes": ["Our DFT code projects the states on free atoms' orbitals, made orthogonal by Löwdin's method, and our own script averages over energy, so counts and shares are approximate.", "A shell's centre is the mean energy of the middle 80% of its filled states, over all its element's atoms, and its marks are the means around their 10% and 90% points. Its count includes its share of the bonds, so a formally empty shell has one too.", "Energies are from the Fermi level, and states are counted down to −12 eV, or −17 for U 6d and B 2p. A shell may have gaps between its marks, so its centre is a mean and needn't be a level. Weight in a distant band can pull a mark far out, and the centre too.", "In reality the 5f states of U are much changed by spin–orbit coupling and by correlation, which are left out, so their figures are only a rough guide.", "Densities of states are of both spins, and are converged to about 5%, except beside narrow peaks and in dips. Those at the Fermi level are averaged over about 0.1 eV, so beside a steep edge they take in its tail.", "The rest of the states lies in shells that aren't named, such as most elements' outer s, or in no orbital, as between the atoms. Most metals' empty p shells aren't projected on, so their neighbours' counts and shares take in part of that weight.", "The d shell of U is wide enough to take in part of the neighbours' states, so its weight in the filled states and at the Fermi level can be too high.", "The remaining notes are on the crystal's structure and ground state.", "r²SCAN puts the magnetic metals Cr, Fe and Co too low in energy beside many of their compounds, so one that has been made can seem unstable, most of all where that element is among its competing phases.", "A partly filled 5f shell has several states in r²SCAN, and a calculation can end in one that is up to 0.1 eV per atom above the lowest, with another gap and another ranking of the magnetic orders. In our tests, r²SCAN's volumes for metals with moments on uranium ran from 4% too small to 7% too large.", "DFT can miss strong correlation in the 5f bands of uranium, so the real states at the Fermi level may be quite different.", "r²SCAN can give a metal moments that are too large, or that the real one lacks, and can choose the wrong order."], "caution": "The crystal's structure or ground state is in some doubt; see the notes after the results.", "values": {"filled_shells": {"U 6d": {"electrons_per_atom": 3.0, "centre_eV": -3.52, "lower_mark_eV": -8.0, "upper_mark_eV": -0.9}, "U 5f": {"electrons_per_atom": 2.9, "centre_eV": -1.22, "lower_mark_eV": -3.2, "upper_mark_eV": -0.3}, "Fe 3d": {"electrons_per_atom": 6.8, "centre_eV": -2.42, "lower_mark_eV": -4.8, "upper_mark_eV": -0.7}, "B 2p": {"electrons_per_atom": 2.5, "centre_eV": -3.89, "lower_mark_eV": -6.4, "upper_mark_eV": -1.5}}, "states_at_the_fermi_level_per_eV_per_atom": 0.63, "mean_states_per_eV_per_atom_in_ranges_from_the_fermi_level": {"−1.5 to 0 eV": 0.99, "−0.3 to 0 eV": 0.65, "0 to 0.3 eV": 0.7, "0 to 1.5 eV": 1.21}, "shares_at_the_fermi_level_percent": {"Fe 3d": 65, "U 5f": 20, "B 2p": 6, "U 6d": 5, "the rest": 4}, "states_at_the_fermi_level_per_eV_per_atom_of_its_element": {"U 6d": 0.18, "U 5f": 0.77, "Fe 3d": 0.83, "B 2p": 0.11}}, "structure": {"cell": {"a": 5.016, "c": 2.997}, "sites": [["U", "1a", 0, 0, 0], ["Fe", "3g", 0.5, 0, 0.5], ["B", "2c", "1/3", "2/3", 0]], "relaxed_in": "r²SCAN", "starting_structure": "a measured one from the Crystallography Open Database"}, "ground_state": {"method": "r²SCAN", "program": "our DFT code", "energy_above_hull_meV_per_atom": 60, "magnetic_order": "ferrimagnetic"}, "notes_on_the_results": {"notes": ["Within 1.5 eV of the Fermi level the density of states, per eV and atom and averaged over about 0.1 eV, is highest (2.30) at +1.35 eV. Within 1.5 eV of the Fermi level it is lowest (0.59) at +0.45 eV.", "The remaining notes are on the crystal's structure and ground state.", "The ground state's moments on uranium are the spins alone, without the orbital moments that spin–orbit coupling brings. The real moments on uranium, and their order, may be quite different, and in many such metals they vanish."]}, "run_times": {"this_property": ["Our DFT code, r²SCAN single point with density of states (6 atoms, 768 k-points, 4,950-point k-mesh for the density of states, spin-polarised): 18 s on 16 vCPUs (AMD EPYC)."]}}